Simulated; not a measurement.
{"formula": "Au3SnP7", "space_group": "P2_1/m", "property": "band gap's change with temperature", "method": {"name": "the non-adiabatic theory of Allen, Heine and Cardona, with r²SCAN's electrons and harmonic phonons from displaced atoms in a supercell", "program": "VASP 6.6.1, with our DFT code for the Born charges and the electronic permittivity; phonopy 4.13.0 to test the phonons; and our own scripts for the force constants, the longest polar waves and Fröhlich's estimate", "known_error": "In our tests on tetrahedral group IV, III–V and II–VI semiconductors, 12 slopes near 300 K were typically 12% off measurement, mostly too gentle, and 15 zero-point shifts 40% off (most against the values in Miglio et al., arXiv:2011.12765), mostly too large in size, but other crystals may err far more: in LiH the method missed nearly all of the gap's measured fall from 0 to 300 K."}, "notes": ["The phonons were calculated in one supercell, of 88 atoms and with one wave vector for its electrons, and interpolated to a mesh of 12×8×12, with a correction for longer polar waves.", "With Au, spin–orbit coupling can change an edge and its shift.", "Each shift, and each change of the cell, is from the static crystal, whose atoms are at rest. A band edge's shift is positive upward in energy. The edges' wave vectors are the ground state's, and a real or warm crystal may order its valleys otherwise. Excitons, spin–orbit coupling and the phonons' anharmonicity are left out.", "The real gap of some compounds of divalent Sn widens with warming. If this is such a crystal, even the slope's sign may be wrong. After our tests, and with our DFT code, this method gave PbTe +0.03 meV/K in all and −0.08 at a fixed lattice, against a measured +0.3 to +0.5 (quoted in arXiv:1809.02643).", "Fröhlich's binding, αħω, is what the field of the polar phonons alone would give a carrier at its band edge, and is only for comparison. Its mass is the square of the mean of √m over directions and over the edge's bands, a polar phonon's energy from the edge.", "A band edge's k is in the reciprocal vectors of the cell that is given."], "caution": "Some of these results are doubtful; see the notes after them.", "values": {"slope_at_300_K_meV_per_K": null, "zero_point_shift_meV": null, "shift_at_300_K_meV": null}, "structure": {"cell": {"a": 6.331, "b": 11.06, "c": 6.449, "beta": 108.72}, "sites": [["Au", "2e", 0.0715, 0.25, 0.3157], ["Au", "4f", 0.3146, 0.6, 0.6881], ["Sn", "2e", 0.69, 0.25, 0.9585], ["P", "2e", 0.2635, 0.25, 0.7146], ["P", "4f", 0.1653, 0.0788, 0.8337], ["P", "4f", 0.2004, 0.5882, 0.2908], ["P", "4f", 0.2812, 0.0917, 0.195]], "relaxed_in": "r²SCAN", "starting_structure": "a calculated one from the Materials Project"}, "ground_state": {"method": "r²SCAN", "program": "our DFT code", "energy_above_hull_meV_per_atom": 0, "band_gap_eV": 0.12, "band_gap_with_spin_orbit_eV": 0.14, "magnetic_order": "none"}, "notes_on_the_results": {"notes": ["No value is given.", "In VASP's runs for the vibrations its gap is only 0.13 eV, which is under the 0.2 eV from which we trust the theory.", "The run's numbers follow all the same, and may be far off.", "Relaxed again for the vibrations, in the same cell, the atoms move by up to 0.01 Å.", "At a fixed lattice, zero-point motion moves the valence edge (at a point near k = (0.5, 0, −0.36)) by −6 meV and the conduction edge (at the zone-boundary point k = (0, 0, 0.5)) by −18, and so the gap by −12.", "At 300 K these are −23, −36 and −13 meV.", "For comparison, the long-range field of polar phonons alone would bind a hole by 1 meV (α = 0.078, with ⟨√m⟩² = 0.4 electron masses), and an electron by 1 meV (α = 0.073, with ⟨√m⟩² = 0.39 electron masses).", "That is Fröhlich's αħω, with ε∞ = 19.3, ε₀ = 21.0 and a mean polar phonon of 17 meV.", "The phonons' mean energy is 29 meV.", "The atoms' root mean square displacements along one axis at 0 and 300 K are, in pm: P 4.6 and 7.7; Sn 3.7 and 8.3; Au 3.7 and 10.1.", "The thermal expansion is left out, as the static cell or an expanded one came out with no gap.", "Without the expansion there are no totals.", "At a fixed lattice, the gap changes by −0.022 meV/K near 300 K.", "None of these shifts is settled.", "Halving that mesh moves the shifts at 0 and 300 K by 2 and 0 meV, and the slope by 0.01 meV/K.", "The valence edge's shift was taken 0.02 Å⁻¹ from it, at the nearest point that the sums' meshes hold, which makes it less sure.", "The gap is narrower than any on which the supercell's one wave vector has been tested, so that may screen the vibrations wrongly.", "In VASP's runs for the vibrations, the gap between the wave vectors of the ground state's edges is 0.13 eV before any shift.", "The remaining notes are on the crystal's structure and ground state.", "In r²SCAN, a gap as narrow as this crystal's is often half the real one, or less."]}, "run_times": {"this_property": ["Our DFT code, r²SCAN DFPT permittivity and Born charges with their ground state (22 atoms, 108 k-points, further k-points of its own for the field's response): 4.4 min on 16 vCPUs (AMD EPYC).", "The learned potential PET-OMAD, relaxation, and quasi-harmonic phonons in supercells (22-atom unit cell): 2.3 min on 16 vCPUs (AMD EPYC).", "Our DFT code, r²SCAN single point, 7 runs (22 atoms, 108 k-points): 10 to 17 s each on 16 vCPUs (AMD EPYC), summing to 93 s.", "Our DFT code, r²SCAN single point with band energies, 8 runs (22 atoms, 48 k-points): from 9 s (bands at 15 k-points) to 37 s (bands at 127 k-points) on 16 vCPUs (AMD EPYC), summing to 3.9 min.", "Our DFT code, r²SCAN single point with band energies (22 atoms, 48 k-points, bands at 1 k-point): 15 s on 4 vCPUs (AMD EPYC).", "The learned potential PET-MAD, relaxation, and quasi-harmonic phonons in supercells (22-atom unit cell): 3.0 min on 16 vCPUs (AMD EPYC)."]}}